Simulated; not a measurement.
{"material": "amorphous Hf₁₈Ti₇Te₇₅ oxide", "family": "optical oxide films and glasses", "design": {"base": "Te", "second": "Ti", "second_percent": 7, "third": "Hf", "third_percent": 18, "fourth": null, "fourth_percent": 0}, "nominal_atomic_percent": {"Hf": 6.0, "O": 66.67, "Te": 25.0, "Ti": 2.33}, "method": "One cell of this glass, which learned potentials quenched from the melt and DFT then relaxed. One cell's values scatter about the glass's. Springs kept the hot anions from pairing. So fast a quench leaves more disorder than a real glass has, and the composition may really crystallise or unmix. VASP then calculated the cells in r²SCAN+rVV10 at one k-point, without spin. A learned potential proposes how the ions follow a strain or a field, and directions in which it slides are pinned. That can leave one cell's modulus a fifth too high. The moduli are Voigt's averages, an upper bound. Neighbours are counted within 1.32 times the cation's usual distance to its three nearest anions, and their means are over the cations. The mean bond length averages each kind of bond's median. The formation energy is from the elements' crystals and molecules, with no correction. The electrons' responses are plain r²SCAN's. The spectrum is of independent electrons on a finer mesh, with the empty bands raised by HSE06's shift. Tauc's line is fitted where α is 30,000 to 200,000 per cm, and no gap is given where it ends well below the cells' lowest transitions. The index is at 633 nm, from ε∞ in a finite field, with that spectrum's dispersion.", "check_against_measurements": {"summary": "Against measurements on dense films and bulk glasses of oxides and oxynitrides, this method's mean error, and its root-mean-square error in a change, were: density 1% low and 5% (45 cases); Young's modulus 18% low and 21% (29 cases); index 1% high and 3% (34 cases); dielectric constant κ 3% low and 37% (76 cases); Tauc gap 13% low and 23% (31 cases, and 1 with no value). Over amorphous materials of all sorts, they were 1% high and 2% for 50 bond lengths, and 1% high and 13% for 53 coordination numbers. No formation energy or thermal conductivity was compared.", "properties": {"density": {"bar": "met", "least_change_taken_as_resolved": "12%"}, "Young's modulus": {"bar": "missed, with an error in a change of 21% (23% among films), against a bar of 11% and 64% for predicting no change", "least_change_taken_as_resolved": "26%"}, "refractive index": {"bar": "missed, with an error in a change of 4.1% among films, against a bar of 3.5% and 19% for predicting no change", "least_change_taken_as_resolved": "7%"}, "dielectric constant κ": {"bar": "missed, with an error in a change of 37% (45% among films), against a bar of 15% and 90% for predicting no change", "least_change_taken_as_resolved": "57%"}, "Tauc gap": {"bar": "missed, with an error in a change of 23%, against a bar of 9% and 39% for predicting no change", "least_change_taken_as_resolved": "26%"}, "mean bond length": {"bar": "missed, with an error in a change of 2.7% among films, against a bar of 2% and 22% for predicting no change", "least_change_taken_as_resolved": "4%"}, "mean coordination number": {"bar": "missed, with an error in a change of 13% (15% among films), against a bar of 10% and 69% for predicting no change", "least_change_taken_as_resolved": "17%"}}}, "atoms_in_the_cell": {"Hf": 6, "O": 68, "Te": 25, "Ti": 3}, "density_g_per_cm3": 5.774, "youngs_modulus_gpa": 55.314, "mean_coordination": 4.588, "mean_bond_length_angstrom": 1.987, "formation_energy_ev_per_atom": -1.743, "static_dielectric_constant": 18.298, "refractive_index": 2.132, "tauc_gap_ev": 3.501, "bulk_modulus_gpa": 34.105, "shear_modulus_gpa": 22.491, "electronic_dielectric_constant": 4.301, "hse06_gap_between_levels_at_gamma_ev": 3.761, "failures": [], "structure_from_the_learned_potential": {"cubic_cell_side_angstrom": 11.545, "positions_angstrom": {"Hf": [[3.922, 9.824, 10.026], [11.041, 4.574, 7.333], [5.911, 8.18, 0.324], [3.281, 6.558, 9.577], [5.826, 8.78, 3.789], [0.972, 8.614, 11.188]], "O": [[10.718, 7.967, 3.559], [11.446, 5.849, 8.993], [9.723, 11.248, 10.178], [1.597, 7.986, 1.711], [9.435, 3.824, 8.76], [11.525, 9.288, 9.429], [7.721, 5.786, 9.362], [8.431, 2.335, 5.613], [10.198, 1.607, 3.591], [6.631, 1.99, 2.207], [2.404, 8.434, 9.61], [2.408, 10.79, 8.685], [4.619, 8.842, 1.888], [6.649, 11.013, 6.527], [11.524, 0.55, 8.555], [3.704, 5.611, 5.143], [1.4, 6.049, 3.995], [7.794, 7.76, 11.258], [0.664, 0.725, 4.999], [10.629, 7.824, 0.062], [10.757, 6.527, 6.385], [0.142, 10.245, 0.618], [0.234, 10.119, 6.836], [10.208, 5.258, 3.817], [7.907, 8.631, 4.24], [9.191, 3.027, 11.517], [6.418, 2.053, 7.307], [4.841, 9.918, 8.151], [7.515, 10.471, 9.081], [6.915, 4.538, 0.28], [4.982, 5.291, 9.883], [5.36, 2.288, 11.21], [7.161, 3.076, 9.409], [2.456, 4.604, 9.685], [9.157, 1.515, 7.959], [6.956, 8.975, 1.979], [1.588, 6.551, 10.993], [0.33, 3.197, 8.784], [4.775, 7.879, 10.184], [10.145, 0.912, 1.142], [4.96, 4.234, 2.77], [2.614, 2.62, 5.928], [3.361, 6.556, 7.63], [7.365, 0.779, 11.316], [1.954, 2.916, 3.394], [5.47, 8.886, 5.836], [1.4, 4.887, 6.692], [5.049, 10.701, 4.043], [11.097, 2.904, 6.142], [3.8, 1.632, 1.801], [1.312, 0.796, 1.961], [3.434, 8.092, 3.873], [2.775, 9.688, 0.252], [7.957, 7.039, 6.955], [3.868, 0.372, 10.267], [1.635, 1.765, 10.885], [4.325, 2.535, 8.806], [11.502, 3.327, 1.55], [4.284, 0.852, 6.631], [6.641, 4.517, 7.003], [2.902, 10.303, 5.875], [9.311, 10.172, 2.193], [5.689, 6.743, 3.678], [5.021, 6.409, 0.903], [9.509, 5.526, 11.129], [5.706, 10.049, 11.102], [5.314, 2.268, 4.693], [9.125, 4.628, 6.433]], "Te": [[9.767, 2.679, 1.866], [6.564, 6.131, 7.925], [1.955, 9.518, 7.308], [5.402, 0.947, 1.024], [8.035, 10.627, 10.92], [3.913, 6.208, 3.287], [10.378, 2.027, 9.381], [5.986, 1.59, 9.305], [0.732, 4.849, 10.378], [2.33, 1.384, 4.521], [4.571, 2.728, 6.576], [6.373, 3.326, 3.565], [6.596, 9.457, 7.551], [5.036, 4.655, 0.124], [11.16, 11.13, 2.156], [2.512, 1.332, 9.283], [11.481, 6.337, 2.867], [2.18, 6.426, 6.049], [9.162, 6.268, 5.436], [1.937, 2.498, 1.454], [10.235, 1.39, 5.493], [2.809, 9.337, 2.253], [8.782, 8.398, 2.555], [10.483, 10.468, 8.418], [9.384, 7.212, 10.31]], "Ti": [[4.789, 10.762, 5.796], [8.079, 3.053, 7.257], [8.247, 4.208, 10.531]]}}, "structure_relaxed_by_dft": {"cubic_cell_side_angstrom": 11.646, "positions_angstrom": {"Hf": [[3.953, 9.906, 10.124], [11.148, 4.608, 7.404], [5.979, 8.251, 0.321], [3.282, 6.617, 9.668], [5.872, 8.853, 3.796], [0.974, 8.675, 11.274]], "O": [[10.789, 7.999, 3.589], [11.55, 5.871, 9.065], [9.774, 11.325, 10.236], [1.666, 8.039, 1.673], [9.496, 3.827, 8.85], [11.635, 9.422, 9.568], [7.757, 5.825, 9.425], [8.53, 2.339, 5.685], [10.3, 1.681, 3.627], [6.583, 1.987, 2.239], [2.417, 8.51, 9.705], [2.481, 10.874, 8.747], [4.664, 8.938, 1.871], [6.655, 11.114, 6.635], [11.619, 0.562, 8.659], [3.704, 5.706, 5.214], [1.405, 6.181, 4.048], [7.88, 7.834, 11.346], [0.686, 0.806, 5.067], [10.733, 7.861, 0.018], [10.822, 6.588, 6.479], [0.129, 10.288, 0.676], [0.307, 10.236, 6.966], [10.346, 5.296, 3.932], [7.965, 8.719, 4.256], [9.262, 3.071, 11.602], [6.487, 2.07, 7.412], [4.893, 9.922, 8.257], [7.58, 10.514, 9.138], [6.972, 4.555, 0.247], [4.976, 5.371, 10.033], [5.375, 2.302, 11.306], [7.19, 3.106, 9.513], [2.445, 4.669, 9.741], [9.255, 1.529, 8.047], [7.025, 9.009, 1.994], [1.581, 6.61, 11.048], [0.297, 3.225, 8.866], [4.753, 7.944, 10.351], [10.177, 0.882, 1.155], [5.028, 4.29, 2.818], [2.716, 2.674, 5.926], [3.329, 6.617, 7.709], [7.416, 0.793, 11.326], [1.933, 2.896, 3.406], [5.53, 8.992, 5.858], [1.385, 4.947, 6.714], [5.118, 10.779, 4.058], [11.176, 2.933, 6.231], [3.78, 1.625, 1.796], [1.273, 0.801, 1.894], [3.496, 8.169, 3.86], [2.782, 9.783, 0.238], [8.016, 7.049, 7.015], [3.897, 0.356, 10.385], [1.761, 1.898, 10.976], [4.355, 2.506, 8.907], [11.568, 3.295, 1.512], [4.352, 0.869, 6.634], [6.745, 4.523, 7.061], [2.965, 10.411, 5.941], [9.399, 10.239, 2.248], [5.712, 6.812, 3.751], [5.167, 6.461, 0.947], [9.568, 5.585, 11.19], [5.761, 10.115, 11.177], [5.397, 2.347, 4.75], [9.23, 4.661, 6.51]], "Te": [[9.834, 2.668, 1.828], [6.635, 6.139, 7.962], [2.032, 9.622, 7.38], [5.381, 0.98, 1.022], [8.079, 10.738, 10.972], [3.939, 6.292, 3.367], [10.477, 2.04, 9.46], [6.05, 1.616, 9.419], [0.738, 4.899, 10.456], [2.356, 1.424, 4.562], [4.658, 2.722, 6.612], [6.435, 3.365, 3.561], [6.638, 9.54, 7.615], [5.106, 4.737, 0.157], [11.232, 11.231, 2.157], [2.607, 1.369, 9.394], [11.567, 6.371, 2.939], [2.176, 6.493, 6.123], [9.253, 6.286, 5.522], [1.919, 2.506, 1.465], [10.36, 1.433, 5.509], [2.843, 9.408, 2.212], [8.852, 8.475, 2.591], [10.619, 10.572, 8.512], [9.453, 7.277, 10.405]], "Ti": [[4.844, 10.853, 5.807], [8.172, 3.039, 7.319], [8.315, 4.248, 10.591]]}}, "run_times": ["melt and quench on the learned potential PET-MAD-S 1.6, 6 runs (99 to 102 atoms): 8,235 to 8,719 s each on 4 vCPUs (AMD EPYC).", "r²SCAN+rVV10 relaxation in VASP, 6 runs (99 to 102 atoms): 413 to 1,241 s each on 16 vCPUs (AMD EPYC, Intel Xeon).", "r²SCAN response to a field in VASP, 4 runs (99 to 102 atoms): 848 to 2,284 s each on 16 vCPUs (AMD EPYC, Intel Xeon).", "r²SCAN+rVV10 force constants in VASP, 4 runs (99 to 102 atoms): 560 to 767 s each on 16 vCPUs (AMD EPYC).", "r²SCAN+rVV10 elastic constants in VASP, 6 runs (99 to 102 atoms): 886 to 2,101 s each on 16 vCPUs (AMD EPYC, Intel Xeon).", "HSE06 levels in VASP, 4 runs (99 to 102 atoms): 251 to 282 s each on 16 vCPUs (AMD EPYC, Intel Xeon).", "r²SCAN optical spectrum in VASP, 4 runs (99 to 102 atoms): 732 to 1,083 s each on 16 vCPUs (AMD EPYC, Intel Xeon)."]}